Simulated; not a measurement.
{"formula": "Ba2ZrSe4", "space_group": "I4/mmm", "property": "electric field gradients and quadrupole couplings", "method": {"name": "r²SCAN+rVV10", "program": "dft", "known_error": "In our tests on 74 crystals, 83 quadrupole couplings of various elements lay typically 10% from the measured ones, and within 25% four times in five, though small ones can be far off."}, "notes": ["The gradients are for atoms at rest. Vzz is the tensor's principal value of largest size. A coupling is the size of eQVzz/h, for the isotope's tabulated quadrupole moment Q (Stone, IAEA, INDC(NDS)-0833, 2021). A site's number counts its element's sites in the structure's order."], "caution": "The crystal's structure or ground state is in some doubt; see the notes after the results.", "values": {"sites": {"Ba": {"Vzz_1e21_V_per_m2": -4.48, "asymmetry": 0.0, "Vzz_axis": "along c (towards a neighbouring Se)", "isotope": "137Ba", "quadrupole_coupling_size_MHz": 25.6, "highest_NQR_line_MHz": 12.8}, "Zr": {"Vzz_1e21_V_per_m2": -0.65, "asymmetry": 0.0, "isotope": "91Zr", "quadrupole_coupling_size_MHz": 2.75, "highest_NQR_line_MHz": 0.826}, "Se1": {"Vzz_1e21_V_per_m2": -2.34, "asymmetry": 0.57}, "Se2": {"Vzz_1e21_V_per_m2": -1.04, "asymmetry": 0.0}}}, "structure": {"cell": {"a": 5.169, "c": 16.373}, "sites": [["Ba", "4e", 0, 0, 0.359], ["Zr", "2a", 0, 0, 0], ["Se", "4c", 0, 0.5, 0], ["Se", "4e", 0, 0, 0.1652]], "relaxed_in": "r²SCAN+rVV10", "starting_structure": "a calculated one, made by putting other elements into a structure from the Materials Project or the Crystallography Open Database and relaxing it with the learned potential PET-OMat"}, "ground_state": {"method": "r²SCAN+rVV10", "program": "dft", "energy_above_hull_meV_per_atom": 47, "magnetic_order": "none"}, "notes_on_the_results": {"notes": ["The remaining notes are on the crystal's structure and ground state.", "At its size, the gap in r²SCAN+rVV10 is typically 20 to 40% too narrow, by our tests, and can be under half the real one."]}, "run_times": {"this_property": ["r²SCAN+rVV10 single point with electric field gradients (7 atoms, 200 k-points): 13 s on 4 vCPUs (AMD EPYC)."]}}